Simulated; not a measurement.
{"property": "hyperfine couplings of a paramagnetic defect, as ESR and ENDOR would see them", "host": "orthorhombic Si₂N₂O", "formula": "Si2N2O", "defect": "a vacancy of N next to an interstitial H", "symbol": "v_N–H_i", "charge": 1, "spin_S": "1/2", "method": "Every coupling is calculated by DFT, and not measured, in the plane-wave PAW program VASP 6.6.1 (a patched build), with the tensors as in Szász, Hornos, Marsman and Gali (Phys. Rev. B 88, 075202). Each is under its method's name: the screened hybrid HSE06; DD-PBE0, an unscreened hybrid with a share of 1/ε∞ = 0.311 of exact exchange (with ε∞ from r²SCAN in our DFT code); the meta-GGA r²SCAN; or the GGA PBEsol. With less exact exchange a trapped carrier tends to spread further. The cell has 160 sites, on r²SCAN's lattice from our DFT code, with the Γ point alone, a cutoff of 400 eV and the PAW files H, N, O and Si_GW. The starting structure and the spin came from an earlier search over sites, shapes and spins, in r²SCAN and HSE06 in our DFT code. HSE06 relaxed it at that spin, aiming at forces under 0.05 eV/Å. Each method was then made self-consistent at that one structure and spin, from HSE06's orbitals. The contact term includes VASP's perturbative term for the core's polarisation at N and O, which VASP finds with a GGA's potential in every method. It leaves out the frozen core's polarisation at Si. The calculation is scalar-relativistic, with no spin–orbit coupling, and so has no g shift and no orbital term. It has no vibrations either. Nuclear spins, moments and abundances are from EasySpin's table, after Stone (IAEA INDC(NDS)-0658 and 0650).", "lab_check": "For nuclei other than transition-metal guests' own, the method passed its check against 73 measured couplings of 45 centres: HSE06's median error in a coupling's size was 7%, with 65 within 30%. DD-PBE0's was 7%, r²SCAN's 10% and PBEsol's 19%. HSE06's median error in 16 measured quadrupole couplings' sizes was 8%, and 58 of 71 centres had the point group of their source's model. Signs weren't checked, and many of the measured values were read from abstracts or from others' tables. Another 8 measured centres have no finished calculation.", "known_error": "In tests in HSE06 on a few centres, the largest coupling of the atom with the most spin changed by up to 7% in a cell twice as large (5 centres, in SiC, AlN, Si₃N₄ and HfO₂), by up to 3% with a higher cutoff and finer grids (9 centres), and by under 1% when relaxed further (10). In the first two of those tests, weaker couplings changed by up to 11% and 6%. All of those were at the Γ point. For five more centres in smaller cells of InGaZnO₄, In₂O₃ and ZnO, three of them at a mean-value point, the higher cutoff and finer grids changed none by over 4%. In narrower gaps the spin reaches further, and the errors are larger: for Se⁺ in Si, in PBEsol, 512 sites on a mesh changed the nearest Si's coupling by about 20%, and a weaker one by over a factor of two. Each PAW file was tested on a few small radicals or free ions, against all-electron X2C in PySCF in the same functional, with the coupling's operator by our own code. Each isotope below has VASP's error in a for the worst test with s-like spin, and for the worst with pure p or d spin, whose a comes from polarisation alone, where there was such a test. Those errors are percentages of the all-electron HSE06 value, and a positive one lies on the side away from zero. With p or d spin, much of r²SCAN's and PBEsol's difference from HSE06 in a is this error in the core's treatment, so b and the atoms' spins compare the functionals more fairly. The field gradients weren't tested in that way. Quadrupole couplings of B, Zn, Ga, Ge and In may be somewhat off. Searching 61 defects again, with three times the random moves, found a lower state at 7 of their 183 stable charges (4%).", "definitions": "Couplings are for H = S·A·I, with the state's whole spin S, and include the sign of the isotope's magnetic moment. The isotropic part a is the contact term. The axial part b is half of the dipolar principal value of largest size, so an axial tensor has a + 2b along its axis and a − b across it. At g = 2, 28.0 MHz splits a line by 1 mT. Vzz is the electric field gradient's principal value of largest size, and η is |Vxx − Vyy|/|Vzz|. In the methods other than HSE06, b and Vzz are from the principal values whose axes lie nearest to HSE06's. An atom's spin is the net spin, in electrons, of all the space that is nearer to it than to any other atom, so a vacancy's is shared among its neighbours. The parts by angular momentum are those within its PAW sphere, which misses much of a diffuse orbital and can take in some of a neighbour's. Places are in Å from the defect's middle. They and the axes are in the Cartesian frame of the primitive cell below. A small v is a vacancy.", "notes": ["In the search this charge was never the lowest, at any Fermi level in the gap, so it would be seen only out of equilibrium, as after light or irradiation."], "structure_in_HSE06": {"in_words": "One H lies between the sites, with 2 Si at 1.55 to 1.85 Å. A 3-fold site of N is empty, 0.55 Å from the H.", "atoms_as_element_x_y_z_spin": ["H 0.16 0.22 -0.03 0.21", "Si 0.36 1.56 -0.79 0.07", "Si 0.14 -0.44 1.69 0.16", "Si -1.17 -1.61 -0.67 0.26"]}, "spin_on_all_atoms_by_element": {"HSE06": {"H": 0.21, "N": 0.2, "O": 0.07, "Si": 0.52}, "DD-PBE0": {"H": 0.21, "N": 0.2, "O": 0.07, "Si": 0.52}, "r²SCAN": {"H": 0.2, "N": 0.2, "O": 0.08, "Si": 0.52}, "PBEsol": {"H": 0.2, "N": 0.22, "O": 0.08, "Si": 0.49}}, "isotopes": {"¹H": {"I": "1/2", "γ/2π_MHz/T": 42.577, "natural_abundance_percent": 99.9885, "tests_on_radicals": {"with s-like spin": {"all_electron_a_in_HSE06_MHz": 1440, "VASP's_error_percent": {"HSE06": 0, "r²SCAN": 1, "PBEsol": 0}}}}, "²⁹Si": {"I": "1/2", "γ/2π_MHz/T": -8.465, "natural_abundance_percent": 4.6832, "tests_on_radicals": {"with s-like spin": {"all_electron_a_in_HSE06_MHz": -416, "VASP's_error_percent": {"HSE06": 1, "r²SCAN": -5, "PBEsol": 2}}, "with pure p spin": {"all_electron_a_in_HSE06_MHz": -145, "VASP's_error_percent": {"HSE06": 3, "r²SCAN": -15, "PBEsol": 8}}, "VASP's_error_in_b_in_HSE06_percent": -1}}, "¹⁷O": {"I": "5/2", "γ/2π_MHz/T": -5.774, "Q_barn": -0.0256, "natural_abundance_percent": 0.038, "tests_on_radicals": {"with s-like spin": {"all_electron_a_in_HSE06_MHz": -275, "VASP's_error_percent": {"HSE06": 3, "r²SCAN": 15, "PBEsol": 6}}, "with pure p spin": {"all_electron_a_in_HSE06_MHz": -58.8, "VASP's_error_percent": {"HSE06": 5, "r²SCAN": 69, "PBEsol": 19}}, "VASP's_error_in_b_in_HSE06_percent": 2}}, "¹⁴N": {"I": "1", "γ/2π_MHz/T": 3.078, "Q_barn": 0.02044, "natural_abundance_percent": 99.632, "tests_on_radicals": {"with s-like spin": {"all_electron_a_in_HSE06_MHz": 127, "VASP's_error_percent": {"HSE06": 2, "r²SCAN": 13, "PBEsol": 5}}, "with pure p spin": {"all_electron_a_in_HSE06_MHz": 26.2, "VASP's_error_percent": {"HSE06": 6, "r²SCAN": 67, "PBEsol": 22}}, "VASP's_error_in_b_in_HSE06_percent": 3}}}, "about_the_shells": "No symmetry was imposed on the runs. The approximate point group has those of the crystal's operations that keep the nearby atoms within 0.07 Å (0.2 Å in a flexible network, if its bonds match), and the main spins and their couplings within 15%, in HSE06 or on a mesh if one was run. Spins and tensors are averaged over it, since the supercell and its k-point often have less symmetry than the defect. Where they split like nuclei by more than that, the group found is too low. A shell is the nuclei of one element that lie about as far from the defect's middle and whose principal values match within about 5% of the largest, by symmetry or by chance. Its values are their mean, and its place, neighbours and axis are those of one of them. Only the defect's own atoms, those with the most spin and the most strongly coupled are given, and none that lies nearly as close to the defect's image in the next cell. The values are for one frozen structure, whose spin can be gathered on fewer atoms than ESR finds. A real centre that hops or tunnels between like distortions shows their average, and one on another of the host's sites may differ.", "approximate_point_group": "C1", "shells": [{"nucleus": "¹H", "count": 1, "role": "the defect's own", "place_Å": "0.16 0.22 -0.03", "from_the_nearest_atom_with_the_most_spin_Å": 2.35, "neighbours": "1 Si at 1.55 Å", "spin_on_each_atom": {"HSE06": 0.207, "DD-PBE0": 0.208, "r²SCAN": 0.203, "PBEsol": 0.203}, "spin_in_its_sphere_in_HSE06": {"s": 0.024, "p": 0.011}, "isotropic_a_MHz": {"HSE06": 93.4, "DD-PBE0": 91.1, "r²SCAN": 102, "PBEsol": 108}, "axial_b_MHz": {"HSE06": 21.5, "DD-PBE0": 21.9, "r²SCAN": 21.7, "PBEsol": 19.4}, "principal_values_in_HSE06_MHz": [136, 72.7, 71.1], "axis_of_b_in_HSE06": "0.35 0.87 -0.36"}, {"nucleus": "²⁹Si", "count": 1, "role": "the one with the most spin in HSE06", "place_Å": "-1.17 -1.61 -0.67", "neighbours": "1 O at 1.60 Å and 2 N at 1.69 to 1.71 Å", "spin_on_each_atom": {"HSE06": 0.255, "DD-PBE0": 0.258, "r²SCAN": 0.258, "PBEsol": 0.237}, "spin_in_its_sphere_in_HSE06": {"s": 0.037, "p": 0.081, "d": 0.017}, "isotropic_a_MHz": {"HSE06": -328, "DD-PBE0": -328, "r²SCAN": -359, "PBEsol": -327}, "axial_b_MHz": {"HSE06": -29.6, "DD-PBE0": -30.0, "r²SCAN": -29.9, "PBEsol": -27.1}, "principal_values_in_HSE06_MHz": [-388, -300, -298], "axis_of_b_in_HSE06": "0.45 0.71 0.54"}, {"nucleus": "²⁹Si", "count": 2, "place_Å": "0.36 1.56 -0.79", "from_the_nearest_atom_with_the_most_spin_Å": 3.52, "neighbours": "1 H at 1.55 Å, 1 O at 1.59 Å and 2 N at 1.69 to 1.71 Å", "spin_on_each_atom": {"HSE06": 0.114, "DD-PBE0": 0.115, "r²SCAN": 0.113, "PBEsol": 0.11}, "spin_in_its_sphere_in_HSE06": {"s": 0.021, "p": 0.05, "d": 0.014}, "isotropic_a_MHz": {"HSE06": -191, "DD-PBE0": -190, "r²SCAN": -199, "PBEsol": -196}, "axial_b_MHz": {"HSE06": -18.4, "DD-PBE0": -18.6, "r²SCAN": -18.2, "PBEsol": -17.5}, "principal_values_in_HSE06_MHz": [-227, -173, -172], "axis_of_b_in_HSE06": "0.08 0.87 -0.49"}, {"nucleus": "¹⁷O", "count": 1, "place_Å": "-2.67 -1.11 -0.42", "from_the_nearest_atom_with_the_most_spin_Å": 1.6, "neighbours": "2 Si at 1.60 to 1.66 Å", "spin_on_each_atom": {"HSE06": 0.035, "DD-PBE0": 0.035, "r²SCAN": 0.035, "PBEsol": 0.035}, "spin_in_its_sphere_in_HSE06": {"s": 0.006, "p": 0.02}, "isotropic_a_MHz": {"HSE06": -53.4, "DD-PBE0": -53.9, "r²SCAN": -57.1, "PBEsol": -51.3}, "core's_part_of_a_in_HSE06_MHz": 2.57, "axial_b_MHz": {"HSE06": -4.68, "DD-PBE0": -4.71, "r²SCAN": -4.83, "PBEsol": -4.55}, "principal_values_in_HSE06_MHz": [-62.8, -49.1, -48.4], "axis_of_b_in_HSE06": "0.84 0.32 0.44", "quadrupole_coupling_eQVzz/h_MHz": {"HSE06": -5.53, "DD-PBE0": -5.57, "r²SCAN": -5.29, "PBEsol": -5.21}, "η_in_HSE06": 0.24}, {"nucleus": "¹⁷O", "count": 1, "place_Å": "1.91 1.83 -0.55", "from_the_nearest_atom_with_the_most_spin_Å": 4.62, "neighbours": "2 Si at 1.59 to 1.64 Å", "spin_on_each_atom": {"HSE06": 0.032, "DD-PBE0": 0.031, "r²SCAN": 0.034, "PBEsol": 0.037}, "spin_in_its_sphere_in_HSE06": {"s": 0.002, "p": 0.026}, "isotropic_a_MHz": {"HSE06": -16.1, "DD-PBE0": -16.5, "r²SCAN": -18.1, "PBEsol": -14.5}, "core's_part_of_a_in_HSE06_MHz": 4.42, "axial_b_MHz": {"HSE06": -5.78, "DD-PBE0": -5.69, "r²SCAN": -6.12, "PBEsol": -6.31}, "principal_values_in_HSE06_MHz": [-27.7, -10.5, -10.1], "axis_of_b_in_HSE06": "0.56 0.78 -0.27", "quadrupole_coupling_eQVzz/h_MHz": {"HSE06": -5.0, "DD-PBE0": -5.04, "r²SCAN": -4.74, "PBEsol": -4.67}, "η_in_HSE06": 0.18}, {"nucleus": "¹⁴N", "count": 1, "place_Å": "-0.75 -3.07 0.06", "from_the_nearest_atom_with_the_most_spin_Å": 1.69, "neighbours": "3 Si at 1.69 to 1.74 Å", "spin_on_each_atom": {"HSE06": 0.084, "DD-PBE0": 0.084, "r²SCAN": 0.085, "PBEsol": 0.086}, "spin_in_its_sphere_in_HSE06": {"s": 0.006, "p": 0.056}, "isotropic_a_MHz": {"HSE06": 15.3, "DD-PBE0": 15.9, "r²SCAN": 17.7, "PBEsol": 12.8}, "core's_part_of_a_in_HSE06_MHz": -4.29, "axial_b_MHz": {"HSE06": 4.6, "DD-PBE0": 4.59, "r²SCAN": 4.75, "PBEsol": 4.5}, "principal_values_in_HSE06_MHz": [24.5, 10.8, 10.7], "axis_of_b_in_HSE06": "0.40 0.91 0.07", "quadrupole_coupling_eQVzz/h_MHz": {"HSE06": -1.78, "DD-PBE0": -1.8, "r²SCAN": -1.66, "PBEsol": -1.62}, "η_in_HSE06": 0.17}, {"nucleus": "¹⁴N", "count": 1, "place_Å": "-0.73 -1.67 2.48", "from_the_nearest_atom_with_the_most_spin_Å": 3.17, "neighbours": "3 Si at 1.70 to 1.73 Å", "spin_on_each_atom": {"HSE06": 0.055, "DD-PBE0": 0.055, "r²SCAN": 0.054, "PBEsol": 0.055}, "spin_in_its_sphere_in_HSE06": {"s": 0.006, "p": 0.033}, "isotropic_a_MHz": {"HSE06": 17.1, "DD-PBE0": 17.6, "r²SCAN": 18.6, "PBEsol": 15.2}, "core's_part_of_a_in_HSE06_MHz": -2.27, "axial_b_MHz": {"HSE06": 2.78, "DD-PBE0": 2.79, "r²SCAN": 2.84, "PBEsol": 2.69}, "principal_values_in_HSE06_MHz": [22.7, 14.5, 14.2], "axis_of_b_in_HSE06": "0.13 -0.59 0.79", "quadrupole_coupling_eQVzz/h_MHz": {"HSE06": -2.23, "DD-PBE0": -2.25, "r²SCAN": -2.12, "PBEsol": -2.06}, "η_in_HSE06": 0.24}, {"nucleus": "²⁹Si", "count": 1, "place_Å": "-4.26 -1.46 -0.71", "from_the_nearest_atom_with_the_most_spin_Å": 3.1, "neighbours": "1 O at 1.66 Å and 3 N at 1.71 to 1.72 Å", "spin_on_each_atom": {"HSE06": 0.005, "DD-PBE0": 0.005, "r²SCAN": 0.005, "PBEsol": 0.005}, "spin_in_its_sphere_in_HSE06": {"s": 0.002, "p": 0.003, "d": 0.001}, "isotropic_a_MHz": {"HSE06": -15.3, "DD-PBE0": -15.1, "r²SCAN": -16.6, "PBEsol": -16.5}, "axial_b_MHz": {"HSE06": -1.46, "DD-PBE0": -1.47, "r²SCAN": -1.47, "PBEsol": -1.42}, "principal_values_in_HSE06_MHz": [-18.3, -13.9, -13.9], "axis_of_b_in_HSE06": "0.98 0.18 0.08"}], "agreement_between_methods": {"about": "Each is against HSE06. The overlap is 1 − Σ|s − s′|/Σ(|s| + |s′|) over all atoms, and is 1 where their spins are the same. The counts and the mean are over the shells above that have a principal value of 5 MHz or more in HSE06, and the mean is of the changes' sizes, in the principal value whose axis lies nearest to that of HSE06's largest.", "DD-PBE0": {"overlap_of_the_atoms'_spins": 0.99, "shells_with_the_same_sign_of_a": "8 of 8", "same_strongest_shell": true, "mean_change_in_the_largest_principal_value_percent": 1}, "r²SCAN": {"overlap_of_the_atoms'_spins": 0.99, "shells_with_the_same_sign_of_a": "8 of 8", "same_strongest_shell": true, "mean_change_in_the_largest_principal_value_percent": 7}, "PBEsol": {"overlap_of_the_atoms'_spins": 0.97, "shells_with_the_same_sign_of_a": "8 of 8", "same_strongest_shell": true, "mean_change_in_the_largest_principal_value_percent": 5}}, "host_crystal": {"space_group": "Cmc2_1", "primitive_cell_Å": ["0.0000 0.0000 4.8559", "4.4423 2.7505 0.0000", "-4.4423 2.7505 0.0000"], "supercell_matrix": [[-2, 2, 1], [-2, -2, -1], [0, -2, 1]], "nearest_image_Å": 13.5}, "run_times": ["a rough start in PBEsol or PBEsol+U, an HSE06 relaxation, and the couplings in HSE06 and then in the three other methods, in VASP (160 atoms): 4,938 s on 16 vCPUs (AMD EPYC)."]}